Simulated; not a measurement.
{"formula": "NiRh4ZnGa2", "space_group": "P4/mmm", "property": "Bader charges", "method": {"name": "r²SCAN, with Bader's analysis of the density", "program": "our DFT code", "known_error": "In our tests on over 100 crystals, our DFT code's and VASP's mean charges of an element differed by 0.01 e in the median, and by about 0.3 e at most, in perchlorates, where our DFT code's match a calculation with all the electrons."}, "notes": ["Sites are numbered by element in the order of the structure's list, and are given only where an element's atoms differ by 0.05 e or more.", "A Bader charge is not an oxidation state: in a salt it's usually smaller, and in an alloy it also counts how the atoms share the space.", "Our own script averages the atoms' charges, and gives any maximum of the density on a bond between two like atoms of a non-metal or metalloid to those atoms.", "Electrons between the atoms, as in an electride, count as an atom's unless the density has a maximum there.", "The remaining notes are on the crystal's structure and ground state.", "r²SCAN can give a metal moments that are too large, or that the real one lacks, and can choose the wrong order."], "values": {"mean_charges_e": {"Ni": 0.31, "Rh": -0.52, "Zn": 0.51, "Ga": 0.63}, "charges_of_unlike_sites_e": {"Ga1": 0.6, "Ga2": 0.66}, "mean_basin_volumes_Å3": {"Ni": 10.3, "Rh": 15.8, "Zn": 10.1, "Ga": 10.8}}, "structure": {"cell": {"a": 4.207, "c": 5.949}, "sites": [["Ni", "1a", 0, 0, 0], ["Rh", "4i", 0, 0.5, 0.2466], ["Zn", "1d", 0.5, 0.5, 0.5], ["Ga", "1b", 0, 0, 0.5], ["Ga", "1c", 0.5, 0.5, 0]], "relaxed_in": "r²SCAN", "starting_structure": "a calculated one from the Open Quantum Materials Database"}, "ground_state": {"method": "r²SCAN", "program": "our DFT code", "energy_above_hull_meV_per_atom": 2, "magnetic_order": "ferromagnetic"}, "run_times": {"this_property": ["Our DFT code, r²SCAN single point with Bader charges (8 atoms, 810 k-points, spin-polarised): 61 s on 4 vCPUs (AMD EPYC)."]}}